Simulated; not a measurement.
{"formula": "CdS", "space_group": "P6_3mc", "property": "a dopant's or impurity's charge states, levels and formation energy", "of": {"defect": "Mo on Cd's site"}, "series": ["Guests on Cd's site in CdS (P6_3mc)", "Mo on Cd's site in different crystals"], "results": {"r²SCAN+rVV10": {"method": {"name": "r²SCAN+rVV10 supercell at one k-point, searched from several starting structures in PBEsol, corrected for its size, and set against HSE06's band edges, with the energies of the states that are stable or nearly so from a larger supercell of 96 atoms", "program": "VASP 6.6.1 for the supercells and the alignment of the band edges, and our DFT code for the host's permittivities, gap in HSE06 and competing phases, with our own scripts for the search, the relaxations and the size correction", "known_error": "As it's run here, against 33 measured levels of 4d and 5d metals on a site (21 in Si or Ge), this method was 0.18 eV off on average, or 14% of the gap (35% at worst), and mostly too high, where guessing mid-gap is 26% off. Any that it didn't find in the gap (5) count as at its edge. That passed our mark. The tests of the method as it's run here weren't blind: the calculation, and our rules for which values count, were refined after results on those cases had been seen, though nothing was fitted to them. Formation energies were checked only for 8 interstitial 3d metals in Si, and were 0.43 eV (16%) from measured ones on average, and mostly too low.", "formation_energies": "They are VASP's, all raised by 0.03 eV, which is our DFT code's difference from it on single points at a charge of +2, each with its own elements. That is because VASP's PAW files here are lighter."}, "values": {"host_band_gap_in_HSE06_eV": 2.23, "stable_charges": [2, 1, 0], "further_charges_may_be_stable": true, "transition_levels": [{"charges": "+2/+1", "above_valence_band_eV": 1.4, "below_conduction_band_eV": 0.83}, {"charges": "+1/0", "above_valence_band_eV": null, "below_conduction_band_eV": null}], "formation_energy_with_fermi_level_at_valence_band_top_eV": {"+4": 0.07, "+3": -0.34, "+2": -0.51, "+1": 0.89, "0": null}, "formation_energy_with_fermi_level_in_mid_gap_eV": 1.72, "growth_for_these_energies": {"favours_the_defect": "most", "chemical_potentials_from_elements_at_0_K_eV": {"Mo": 0.0, "Cd": -0.05}, "in_equilibrium_with": ["solid CdMo₃S₄ from our own calculations"]}, "unpaired_electrons": {"+2": 2, "+1": 3}, "capture_of_a_carrier": {"charge_before": 1, "captures": "hole", "zero_phonon_line_eV": 1.4, "relaxation_energy_eV": 0.48, "mean_phonon_energy_meV": 34, "huang_rhys_factor": 14.0, "classical_barrier_to_nonradiative_capture_eV": 0.45, "emission_peak_if_radiative_eV": 0.92, "emission_width_at_300_K_eV": 0.39}}, "bader_charges": {"method": "Bader's partition of r²SCAN+rVV10's density in our DFT code, on VASP's structures and spins, in units of e. They are usually much smaller than formal charges.", "by_the_cell's_charge": {"+2": {"guest": 1.53, "atom_that_it_replaces": 0.94, "nearest_neighbours": [{"element": "S", "count": 4, "mean_charge": -0.87, "in_the_perfect_crystal": -0.94}]}, "+1": {"guest": 1.39, "atom_that_it_replaces": 0.94, "nearest_neighbours": [{"element": "S", "count": 4, "mean_charge": -0.93, "in_the_perfect_crystal": -0.94}]}}}, "second_code": {"method": "Our DFT code repeated the stable states in r²SCAN+rVV10 as single points on VASP's structures and spins, with its own PAW files and its own energies of the elements. It then searched each for a lower electronic state, with the spin free and the atoms held. The structures, the band edges, any change in a larger supercell and any hydrogen-like estimate are taken from the first calculation, so those aren't checked.", "levels_above_valence_band": {"(+2/+1)": {"VASP_eV": 1.4, "dft_eV": 1.4, "difference_as_percent_of_the_gap": 0.1}}, "formation_energy_from_the_elements_in_mid_gap": {"VASP_eV": 1.75, "dft_eV": 1.77, "difference_as_percent": 1.4}, "search_by_charge": {"+2": "It found no state more than 0.05 eV lower.", "+1": "It found no state more than 0.05 eV lower."}}}, "HSE06": {"method": {"name": "HSE06 supercell at one k-point, with the atoms relaxed from where r²SCAN+rVV10 left them after a search in PBEsol, and corrected for its size, with r²SCAN+rVV10's changes of energy in a larger supercell of 96 atoms", "program": "Our DFT code, after the semilocal runs in VASP 6.6.1, with our own scripts for the search, the relaxations and the size correction", "known_error": "As it's run here, against 33 measured levels of 4d and 5d metals on a site (21 in Si or Ge), this method was 0.12 eV off on average, or 10% of the gap (32% at worst), and mostly too high, where guessing mid-gap is 26% off. Any that it didn't find in the gap (6) count as at its edge. That passed our mark. The tests of the method as it's run here weren't blind: the calculation, and our rules for which values count, were refined after results on those cases had been seen, though nothing was fitted to them."}, "values": {"host_band_gap_eV": 2.23, "stable_charges": [2, 1, 0], "transition_levels": [{"charges": "+2/+1", "above_valence_band_eV": 1.31, "below_conduction_band_eV": 0.92}, {"charges": "+1/0", "above_valence_band_eV": 1.9, "below_conduction_band_eV": 0.33}], "capture_of_a_carrier": {"charge_before": 1, "captures": "hole", "zero_phonon_line_eV": 1.31, "relaxation_energy_eV": 0.56, "mean_phonon_energy_meV": 34, "huang_rhys_factor": 16.3, "classical_barrier_to_nonradiative_capture_eV": 0.25, "emission_peak_if_radiative_eV": 0.75, "emission_width_at_300_K_eV": 0.43}}}, "DD-RSH-CAM": {"method": {"name": "DD-RSH-CAM supercell at one k-point, with the atoms relaxed from where r²SCAN+rVV10 left them after a search in PBEsol, and corrected for its size, with r²SCAN+rVV10's changes of energy in a larger supercell of 96 atoms", "program": "Our DFT code, after the semilocal runs in VASP 6.6.1, with our own scripts for the search, the relaxations and the size correction", "known_error": "As it's run here, against 31 measured levels of 4d and 5d metals on a site (21 in Si or Ge), this method was 0.17 eV off on average, or 13% of the gap (32% at worst), and mostly too high, where guessing mid-gap is 25% off. Any that it didn't find in the gap (6) count as at its edge. That passed our mark. It gave no value for 2 more. The tests of the method as it's run here weren't blind: the calculation, and our rules for which values count, were refined after results on those cases had been seen, though nothing was fitted to them."}, "values": {"host_band_gap_eV": 2.81, "stable_charges": [2, 1, 0], "transition_levels": [{"charges": "+2/+1", "above_valence_band_eV": 1.53, "below_conduction_band_eV": 1.28}, {"charges": "+1/0", "above_valence_band_eV": 2.19, "below_conduction_band_eV": 0.62}], "capture_of_a_carrier": {"charge_before": 1, "captures": "hole", "zero_phonon_line_eV": 1.53, "relaxation_energy_eV": 0.63, "mean_phonon_energy_meV": 35, "huang_rhys_factor": 18.0, "classical_barrier_to_nonradiative_capture_eV": 0.32, "emission_peak_if_radiative_eV": 0.9, "emission_width_at_300_K_eV": 0.46}}}}, "agreement": "The functionals r²SCAN+rVV10, HSE06 and DD-RSH-CAM agree that this defect can turn positive (a donor level), and that it is stable at a charge of +2, +1 and 0. A level counts here however deep it is, and needn't dope the crystal. Further charges may be stable in r²SCAN+rVV10. Of the levels that can be compared, (+2/+1) differs most: r²SCAN+rVV10, HSE06 and DD-RSH-CAM put it 63%, 59% and 54% of the way up their gaps, and differ by 9% of the gap. Levels that aren't settled in r²SCAN+rVV10 are left out of this comparison, and may differ more. These results aren't independent: the hybrids start from r²SCAN+rVV10's structures and spins, or from each other's, and try no other charge, and r²SCAN+rVV10 takes HSE06's band edges.", "formation_energy_from_the_elements_in_mid_gap": {"about": "The guest comes from its element at 0 K, and any atom that it replaces returns to its own, so no compound limits their chemical potentials. The Fermi level is in the middle of HSE06's gap, and each method has its own lowest charge there. The elements have r²SCAN's structures and magnetic orders in each method, but for weak moments and moves worth under 0.05 eV, and any change that r²SCAN found in a larger supercell is added in each. Unless it's noted otherwise, the r²SCAN and rev-vdW-DF2 values are VASP's, shifted by our DFT code's difference from it on single points in r²SCAN. The HSE06 value comes from the same code and supercells as its levels, with no dispersion forces. The rev-vdW-DF2 value comes from single points in VASP on r²SCAN's structures and spins, at each charge within 0.5 eV of the lowest in r²SCAN. HSE06's and rev-vdW-DF2's formation energies haven't been checked against measurements. HSE06's value rests on elemental Mo, and a hybrid is poorly suited to a metal with partly filled d bands.", "r²SCAN+rVV10": {"program": "VASP, shifted towards our DFT code", "charge": 2, "energy_eV": 1.77}, "HSE06": {"program": "our DFT code", "charge": 2, "energy_eV": 1.67, "by_charge_with_fermi_level_at_valence_band_top_eV": {"+2": -0.56, "+1": 0.75, "0": 2.65}}, "rev-vdW-DF2": {"program": "VASP, shifted towards our DFT code", "charge": 2, "energy_eV": 1.91}, "agreement": {"on_the_sign": "they agree", "spread_eV": 0.24, "spread_as_percent_of_the_mean_size": 13}}, "explaining_quantities": {"about": "These are for the first supercell, and the charges that came out stable, except those whose energy is only an estimate. Each functional relaxes from the last one's structure, and stops once it's predicted to gain under 8 meV more (16 in r²SCAN, after its first step), so distances may be a few hundredths of an Å off its own minimum, or still the last one's. One k-point can split bonds that should be equal, by as much as 6% for a soft centre in a narrow gap, and so a splitting of that size doesn't show a real distortion. A guest's move off its site may be false too. Orbitals are Kohn–Sham ones at the supercell's one k-point, which misses the band edges, and count from that functional's own valence-band top with no correction for the cell's charge, so they aren't transition levels. The nearest atoms needn't all be bonded.", "host_band_edges_on_r²SCAN+rVV10's_structure_with_the_mean_potentials_aligned": {"r²SCAN+rVV10": {"valence_band_top_eV": 0.0, "conduction_band_bottom_eV": 1.6}, "HSE06": {"valence_band_top_eV": -0.38, "conduction_band_bottom_eV": 1.85}}, "host_static_permittivity_in_r²SCAN_principal_values": [8.5, 8.5, 9.1], "r²SCAN+rVV10": {"moments_and_shares": "within VASP's atomic spheres", "nearest_atoms_of_the_replaced_atom_Å": {"S": [2.53, 2.53, 2.53, 2.54]}, "by_charge": {"+2": {"nearest_atoms_Å": {"S": [2.32, 2.32, 2.33, 2.33]}, "guest_off_its_site_Å": 0.02, "largest_move_of_a_host_atom_Å": 0.23, "the_cell's_moment_μB": 2, "moment_on_the_guest_μB": 1.57, "highest_filled_orbital": {"eV": 0.12, "percent_on_the_guest": 59}, "lowest_empty_orbital": {"eV": 1.63, "percent_on_the_guest": 64}}, "+1": {"nearest_atoms_Å": {"S": [2.38, 2.39, 2.4, 2.42]}, "guest_off_its_site_Å": 0.13, "largest_move_of_a_host_atom_Å": 0.25, "the_cell's_moment_μB": 3, "moment_on_the_guest_μB": 2.29, "highest_filled_orbital": {"eV": 1.22, "percent_on_the_guest": 67}, "lowest_empty_orbital": {"eV": 1.97, "percent_on_the_guest": 71}}}}, "HSE06": {"moments_and_shares": "Hirshfeld's and Voronoi's, in our DFT code", "nearest_atoms_of_the_replaced_atom_Å": {"S": [2.53, 2.53, 2.53, 2.54]}, "by_charge": {"+2": {"nearest_atoms_Å": {"S": [2.3, 2.3, 2.31, 2.31]}, "guest_off_its_site_Å": 0.02, "largest_move_of_a_host_atom_Å": 0.25, "the_cell's_moment_μB": 2, "moment_on_the_guest_μB": 1.52, "highest_filled_orbital": {"eV": 0.01, "percent_on_the_guest": 36}, "lowest_empty_orbital": {"eV": 2.35, "percent_on_the_guest": 42}}, "+1": {"no_atom_moved_in_this_functional": true, "nearest_atoms_Å": {"S": [2.38, 2.39, 2.4, 2.42]}, "guest_off_its_site_Å": 0.13, "largest_move_of_a_host_atom_Å": 0.25, "the_cell's_moment_μB": 3, "moment_on_the_guest_μB": 2.35, "highest_filled_orbital": {"eV": 1.09, "percent_on_the_guest": 48}, "lowest_empty_orbital": {"eV": 2.69, "percent_on_the_guest": 53}}, "0": {"nearest_atoms_Å": {"S": [2.44, 2.48, 2.51, 2.53]}, "guest_off_its_site_Å": 0.04, "largest_move_of_a_host_atom_Å": 0.16, "the_cell's_moment_μB": 4, "moment_on_the_guest_μB": 3.18, "highest_filled_orbital": {"eV": 1.62, "percent_on_the_guest": 55}, "lowest_empty_orbital": {"eV": 3.08, "percent_on_the_guest": 50}}}}, "DD-RSH-CAM": {"moments_and_shares": "Hirshfeld's and Voronoi's, in our DFT code", "nearest_atoms_of_the_replaced_atom_Å": {"S": [2.53, 2.53, 2.53, 2.54]}, "by_charge": {"+2": {"nearest_atoms_Å": {"S": [2.3, 2.3, 2.3, 2.3]}, "guest_off_its_site_Å": 0.02, "largest_move_of_a_host_atom_Å": 0.26, "the_cell's_moment_μB": 2, "moment_on_the_guest_μB": 1.58, "highest_filled_orbital": {"eV": -0.17, "percent_on_the_guest": 25}, "lowest_empty_orbital": {"eV": 2.99, "percent_on_the_guest": 40}}, "+1": {"nearest_atoms_Å": {"S": [2.38, 2.39, 2.41, 2.42]}, "guest_off_its_site_Å": 0.14, "largest_move_of_a_host_atom_Å": 0.26, "the_cell's_moment_μB": 3, "moment_on_the_guest_μB": 2.42, "highest_filled_orbital": {"eV": 0.89, "percent_on_the_guest": 44}, "lowest_empty_orbital": {"eV": 3.36, "percent_on_the_guest": 52}}, "0": {"nearest_atoms_Å": {"S": [2.44, 2.49, 2.53, 2.54]}, "guest_off_its_site_Å": 0.03, "largest_move_of_a_host_atom_Å": 0.15, "the_cell's_moment_μB": 4, "moment_on_the_guest_μB": 3.27, "highest_filled_orbital": {"eV": 1.49, "percent_on_the_guest": 53}, "lowest_empty_orbital": {"eV": 3.78, "percent_on_the_guest": 17}}}}}, "structure": {"host": {"relaxed_in": "r²SCAN+rVV10", "relaxed_by": "our DFT code", "cell": {"a": 4.144, "c": 6.736}, "sites": [["Cd", "2b", "1/3", "2/3", 0], ["S", "2b", "1/3", "2/3", 0.3768]], "starting_structure": "a measured one from the Crystallography Open Database"}, "defect_in_r²SCAN+rVV10": {"supercell_vectors_Å": [[8.287, 0.0, -6.736], [-4.144, 7.177, -6.736], [4.144, 7.177, 6.736]], "the_16_nearest_atoms_from_the_guest_by_charge_Å": {"+2": [["S", 1.91, -1.1, -0.74], ["S", 0.01, 2.2, -0.75], ["S", -1.91, -1.1, -0.75], ["S", 0.01, 0.0, 2.33], ["Cd", -2.04, -1.18, -3.41], ["Cd", -2.09, -1.23, 3.37], ["Cd", 0.02, 2.38, -3.41], ["Cd", 2.07, -1.19, -3.41], ["Cd", 0.0, 2.45, 3.37], ["Cd", 2.14, -1.2, 3.37], ["Cd", -4.18, 0.04, 0.06], ["Cd", 2.14, 3.6, 0.07], ["Cd", 2.06, -3.65, 0.07], ["Cd", -2.06, -3.65, 0.01], ["Cd", -2.13, 3.61, 0.01], ["Cd", 4.2, 0.04, 0.02]], "+1": [["S", -1.98, -1.15, -0.66], ["S", -0.07, 0.0, 2.38], ["S", -0.18, 2.31, -0.63], ["S", 1.9, -1.33, -0.68], ["Cd", -0.08, 2.36, -3.24], ["Cd", 2.0, -1.26, -3.29], ["Cd", 4.06, -0.06, 0.07], ["Cd", 1.99, 3.55, 0.15], ["Cd", -2.12, -1.22, -3.27], ["S", -0.05, -0.03, -4.09], ["Cd", 1.99, -1.22, 3.41], ["Cd", -0.11, 2.38, 3.43], ["Cd", -4.21, -0.02, 0.12], ["Cd", -2.14, -1.24, 3.42], ["Cd", -2.13, -3.65, 0.07], ["Cd", 2.01, -3.76, 0.14]]}}}, "notes": {"on all the methods": ["Charges from +4 to −2 were calculated, in a supercell of 48 atoms whose images lie 10.7 Å apart. There, at one mean-value k-point, away from Γ, VASP relaxed 45 defect structures with PBEsol, and then, with r²SCAN+rVV10, the best at each charge that the defect held. A relaxation stops, often at its first step in the second functional, once it is predicted to gain under 4 meV more in the first or 8 meV in the second (16 after its first step), and that gain is counted. One that runs out of steps may have up to 50 meV left. The size correction (after Kumagai and Oba) uses a static permittivity of 8.5 to 9.1 by axis. Of the structures in PBEsol, 16 began from random distortions, at charges of +3, +2, +1 and 0. Where PBEsol left other forms near the best there, the lowest few were relaxed in r²SCAN+rVV10 too. That stage found no clearly lower state that is counted.", "Only the nearest neighbours are listed, so longer bonds may be left out.", "Every value leaves out spin–orbit coupling, which in r²SCAN+rVV10 hardly changes the host's gap.", "The host was relaxed with its symmetry kept. On a coarser k-mesh that both codes took, VASP's gap with the supercell's PAW files differs from our DFT code's in HSE06 by −0.007 eV (−0.3%), and in DD-RSH-CAM by +0.011 eV (+0.4%).", "DD-RSH-CAM's share of exact exchange comes from the electronic permittivity in r²SCAN, and wasn't made self-consistent. Fitted to the screening in the random-phase approximation on r²SCAN's bands, its inverse range is 1.25 Å⁻¹.", "The search can still miss a lower structure. In 91 settled defects of a random sample, twelve further random starting structures at each charge that they held lowered the least energy at some Fermi level by over 0.1 eV in 11, in r²SCAN's first supercell. The median of those falls was 0.4 eV (17% of the gap), and the largest 1.9 eV. Counting unstable charges too, 27 of 424 states fell by over 0.1 eV. This record's values include no such further random structures.", "To scale any error here, 0.1 eV is 4.5% of this crystal's gap in HSE06. The tests and other runs of ours that the methods' notes cite mostly used earlier builds of the programs."], "on r²SCAN+rVV10": ["Aligned by the mean electrostatic potential, HSE06's valence-band top lies 0.38 eV below r²SCAN+rVV10's, and its conduction-band bottom 0.26 eV above r²SCAN+rVV10's, whose gap is 1.60 eV with the supercell's settings. Unless it is said below, a deep level stays put while those edges move, so its depth changes by that edge's shift.", "With r²SCAN+rVV10, VASP also relaxed the states that are stable or nearly so in a larger supercell, of 96 atoms whose images lie 13.5 Å apart, and corrected them likewise. That changed their energies by +0.04 eV at +3, 0.00 eV at +2, +0.07 eV at +1 and −0.01 eV at 0. The results include those changes, while the structures and the relaxation that follows a capture are the first cell's. Any other charge takes the change of the nearest one that was repeated. Counting from the valence-band top, the first cell alone gave (+2/+1) at 1.33 eV; (+1/0) not settled.", "The level (+1/0) isn't given: a further electron may well be held like the one before it, but this method can't show how deeply. It isn't known whether the defect can turn negative.", "At a charge of +2, with two unpaired electrons and 92% of the atoms' spin on one Mo, it has 4 S at 2.33 Å, where Cd had 4 S at 2.53 Å. At a charge of +1, with three unpaired electrons and 91% of the atoms' spin on one Mo, it has 4 S at 2.38 to 2.42 Å, where Cd had 4 S at 2.53 Å.", "At a charge of +1 the defect can capture a hole from the valence-band top, which frees 1.40 eV. The atoms then move, by 3.5 amu^½ Å in mass-weighted distance, and give 0.48 eV to phonons, so the emission peaks at 0.92 eV. Of that relaxation, 0.13 eV is the correction for the cell's size, mostly for the ions' polarisation beyond it. The motion and its forces are only those within the cell. By the forces that set off that motion, the phonons' mean energy is 34 meV, and so the Huang–Rhys factor is 14. That makes the band 0.30 eV wide at half its height in the cold, and 0.39 eV at 300 K. The two states' parabolas cross 0.45 eV up, which is the classical barrier to capture without light. Any error in HSE06's gap passes into these energies. Stiff modes rule the phonons' mean energy, so the Huang–Rhys factor is a lower bound. This isn't the light of a transition within Mo's own d or f shells, which wasn't calculated. In our tests of an earlier version of this method in GaN, emission peaks were 0.15 to 0.9 eV too low, or 4 to 26% of its gap.", "Where Mo has a partly filled d or f shell, its levels are less sure, since r²SCAN misplaces such a shell.", "These further numbers aren't settled. By r²SCAN+rVV10's own states, at +4, +3, +2, +1, 0, −1 and −2, (+1/0) lies 0.12 eV inside the conduction band.", "These numbers aren't settled, and are only for information. With the Fermi level at the valence-band top, the formation energy came out at 3.09 eV or less at a charge of 0. A bound isn't a run's energy, but that of the next charge with a weakly bound carrier added.", "With the Fermi level less than 0.25 eV above the valence-band top its energy is below zero, so it would form until it had pushed the Fermi level back.", "The size correction reaches 3.2 eV in the first supercell, so the energy at a charge of +4 and +3 is less sure.", "The chemical potentials rest on energies at 0 K in r²SCAN+rVV10, by our DFT code, of the elements, the host and any competing phases, each relaxed within its symmetry and searched for lower magnetic states in small cells. Those phases were picked from lists of known and predicted crystals by earlier calculations and learned potentials' estimates, so one may have been missed. Unmeasured cells that seem to be only the host with a little of the guest weren't counted.", "The formation energy depends only on the difference between the two chemical potentials, and other pairs may give the same.", "The potentials depend on a compound of which our lists have no measured structure. If it isn't really so stable, the defect would usually cost less."], "on HSE06": ["Our DFT code then relaxed the perfect cell and seven of the defect's structures in HSE06, on the same lattice but without dispersion forces. The perfect cell's atoms hardly moved. The valence-band top and the gap of 2.23 eV are HSE06's by our DFT code for the crystal's own cell, whose atoms were relaxed likewise, but on a k-mesh and with its symmetry kept. That hardly changed the gap.", "At each structure's end our DFT code searched for a lower electronic state, with the net spin free. The atoms were held in that search, so it can miss a state that is lower only once they have moved. At a charge of 0 the state that counts is that search's, with four unpaired electrons, and lies 0.44 eV below the state with no net spin from which the search began, which is part of its gain on relaxing.", "With r²SCAN+rVV10, VASP also relaxed the states that are stable or nearly so in a larger supercell, of 96 atoms whose images lie 13.5 Å apart, and corrected them likewise. That changed their energies by +0.04 eV at +3, 0.00 eV at +2, +0.07 eV at +1 and −0.01 eV at 0. HSE06 wasn't run in that cell, and its energies at those charges are given the same changes. Any other charge takes the change of the nearest one that was repeated.", "As the Fermi level rises through the gap, the defect's charge goes from +2 to +1, then 0. (+2/+1) lies 1.31 eV above the valence-band top and 0.92 eV below the conduction-band bottom. (+1/0) lies 1.90 eV above the valence-band top and 0.33 eV below the conduction-band bottom. No negative state was found to be stable in the gap.", "Counting from the valence-band top, the study from r²SCAN+rVV10's energies, in the same gap, has (+2/+1) at 1.40 eV; (+1/0) not settled.", "At a charge of +2, with two unpaired electrons and 76% of the atoms' spin on one Mo, it has 4 S at 2.31 Å, where Cd had 4 S at 2.53 Å. At a charge of +1, with three unpaired electrons and 78% of the atoms' spin on one Mo, it has 4 S at 2.38 to 2.42 Å, where Cd had 4 S at 2.53 Å. At a charge of 0, with four unpaired electrons and 79% of the atoms' spin on one Mo, it has 4 S at 2.44 to 2.53 Å, where Cd had 4 S at 2.53 Å.", "The defect's own relaxation in HSE06 gained 0.03 eV at +4, 0.01 eV at +3, 0.01 eV at +2, 0.00 eV at +1 and 0.46 eV at 0.", "At a charge of +1 the defect can capture a hole from the valence-band top, which frees 1.31 eV. The atoms then move, by 3.6 amu^½ Å in mass-weighted distance, and give 0.56 eV to phonons, so the emission peaks at 0.75 eV. Of that relaxation, 0.15 eV is the correction for the cell's size, mostly for the ions' polarisation beyond it. The motion and its forces are only those within the cell. By the forces that set off that motion, the phonons' mean energy is 34 meV, and so the Huang–Rhys factor is 16. That makes the band 0.33 eV wide at half its height in the cold, and 0.43 eV at 300 K. The two states' parabolas cross 0.25 eV up, which is the classical barrier to capture without light. Any error in HSE06's gap passes into these energies. Stiff modes rule the phonons' mean energy, so the Huang–Rhys factor is a lower bound. This isn't the light of a transition within Mo's own d or f shells, which wasn't calculated. This hybrid's light, as it's calculated here, wasn't checked against measurement.", "Where Mo has a partly filled d or f shell, its levels are less sure, since its starting structures and spins come from semilocal functionals, and a hybrid too can misplace such a shell."], "on DD-RSH-CAM": ["Our DFT code then relaxed the perfect cell and seven of the defect's structures in DD-RSH-CAM, on the same lattice but without dispersion forces. The perfect cell's atoms hardly moved. The valence-band top and the gap of 2.81 eV are DD-RSH-CAM's by our DFT code for the crystal's own cell, whose atoms were relaxed likewise, but on a k-mesh and with its symmetry kept. That hardly changed the gap. DD-RSH-CAM's share of exact exchange falls from 100% at short range to 18% at long range, which is the inverse of the crystal's electronic permittivity, and is half way between at 0.4 Å.", "At each structure's end our DFT code searched for a lower electronic state, with the net spin free. The atoms were held in that search, so it can miss a state that is lower only once they have moved. At a charge of 0 the state that counts is that search's, with four unpaired electrons, and lies 0.67 eV below the state with no net spin from which the search began, which is part of its gain on relaxing.", "With r²SCAN+rVV10, VASP also relaxed the states that are stable or nearly so in a larger supercell, of 96 atoms whose images lie 13.5 Å apart, and corrected them likewise. That changed their energies by +0.04 eV at +3, 0.00 eV at +2, +0.07 eV at +1 and −0.01 eV at 0. DD-RSH-CAM wasn't run in that cell, and its energies at those charges are given the same changes. Any other charge takes the change of the nearest one that was repeated.", "As the Fermi level rises through the gap, the defect's charge goes from +2 to +1, then 0. (+2/+1) lies 1.53 eV above the valence-band top and 1.28 eV below the conduction-band bottom. (+1/0) lies 2.19 eV above the valence-band top and 0.62 eV below the conduction-band bottom. No negative state was found to be stable in the gap.", "Counting from the valence-band top, the study from r²SCAN+rVV10's energies, in HSE06's gap of 2.2 eV, has (+2/+1) at 1.40 eV; (+1/0) not settled. That puts (+2/+1) 0.83 eV below HSE06's conduction-band bottom.", "At a charge of +2, with two unpaired electrons and 79% of the atoms' spin on one Mo, it has 4 S at 2.30 Å, where Cd had 4 S at 2.53 Å. At a charge of +1, with three unpaired electrons and 81% of the atoms' spin on one Mo, it has 4 S at 2.38 to 2.42 Å, where Cd had 4 S at 2.53 Å. At a charge of 0, with four unpaired electrons and 82% of the atoms' spin on one Mo, it has 4 S at 2.44 to 2.54 Å, where Cd had 4 S at 2.53 Å.", "The defect's own relaxation in DD-RSH-CAM gained 0.05 eV at +4, 0.02 eV at +3, 0.01 eV at +2, 0.01 eV at +1 and 0.70 eV at 0.", "At a charge of +1 the defect can capture a hole from the valence-band top, which frees 1.53 eV. The atoms then move, by 3.9 amu^½ Å in mass-weighted distance, and give 0.63 eV to phonons, so the emission peaks at 0.90 eV. Of that relaxation, 0.16 eV is the correction for the cell's size, mostly for the ions' polarisation beyond it. The motion and its forces are only those within the cell. By the forces that set off that motion, the phonons' mean energy is 35 meV, and so the Huang–Rhys factor is 18. That makes the band 0.35 eV wide at half its height in the cold, and 0.46 eV at 300 K. The two states' parabolas cross 0.32 eV up, which is the classical barrier to capture without light. Any error in DD-RSH-CAM's gap passes into these energies. Stiff modes rule the phonons' mean energy, so the Huang–Rhys factor is a lower bound. This isn't the light of a transition within Mo's own d or f shells, which wasn't calculated. This hybrid's light, as it's calculated here, wasn't checked against measurement.", "Where Mo has a partly filled d or f shell, its levels are less sure, since its starting structures and spins come from semilocal functionals, and a hybrid too can misplace such a shell."]}, "run_times": ["HSE06 single point, with a search for lower states, in our DFT code, 2 runs (48 atoms): 164 to 585 s each on 8 vCPUs (AMD EPYC, Intel Xeon).", "HSE06 relaxation, with a search for lower states, in our DFT code, 8 runs (48 atoms): 53 to 1,869 s each on 8 vCPUs (AMD EPYC, Intel Xeon).", "HSE06 band edges of the host in our DFT code (4 atoms): 5 s on 16 vCPUs (AMD EPYC).", "HSE06 relaxation of the host's own cell in our DFT code (4 atoms): 7 s on 8 vCPUs (AMD EPYC).", "DD-RSH-CAM single point, with a search for lower states, in our DFT code, 2 runs (48 atoms): 169 to 270 s each on 8 vCPUs (AMD EPYC).", "DD-RSH-CAM relaxation, with a search for lower states, in our DFT code, 8 runs (48 atoms): 79 to 3,436 s each on 8 vCPUs (AMD EPYC, Intel Xeon).", "DD-RSH-CAM band edges of the host in our DFT code (4 atoms): 6 s on 16 vCPUs (AMD EPYC).", "DD-RSH-CAM relaxation of the host's own cell in our DFT code (4 atoms): 24 s on 8 vCPUs (Intel Xeon).", "HSE06 single point of a reference in our DFT code, 2 runs (1 to 2 atoms): 11 to 17 s each on 8 vCPUs (AMD EPYC).", "r²SCAN+rVV10 single point, with a search for lower states, in our DFT code, 3 runs (48 atoms): 34 to 124 s each on 8 vCPUs (AMD EPYC).", "r²SCAN+rVV10 single point of a reference in our DFT code, 2 runs (1 to 2 atoms): 4 s each on 8 vCPUs (AMD EPYC)."]}